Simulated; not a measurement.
{"step": "Ni(CH2CHCH2)2* → Ni(CH2CHCH2)* + CH2CHCH2*", "covered_by": "I*, 6 in the cell, or 5.2 a nm²", "face": "NiSi₂(111)", "about": "Part of a network of reactions for the thermal atomic layer deposition of NiSi2 on itself. The slab was cut from the crystal at rev-vdW-DF2's lattice (a = 5.437 Å), and is 10.9 Å thick, with its lowest 50% of atoms held and Si outermost. In rev-vdW-DF2 it had the lowest surface energy of 18 endings of 9 low-index faces that aren't polar, each in its smallest cell, at chemical potentials midway between those of the film's equilibria with its two neighbouring solids. In rev-vdW-DF2's tests of this slab with Cl, CO and an adatom, a finer k-mesh than the energies' moved an energy of adsorption by up to 0.02 eV (2.5%), a wider cell (where the site was the same) by 0.009 eV (1.1%), and more held layers by 0.01 eV (1.2%), where the percentages are of those energies' mean size.", "method": "Plane-wave PAW DFT in our DFT code. rev-vdW-DF2 made the structures and vibrations, from starts that learned potentials proposed, and r²SCAN+rVV10, optB88-vdW and RPBE are single points on those structures. optB88-vdW is close kin to rev-vdW-DF2, so their agreement shows little. RPBE has no dispersion, so it binds large fragments too weakly, to the slab and to each other. A star marks what is adsorbed. Energies are electronic, with no zero-point energy unless they say so. PET-MAD ran with D3 dispersion. The slab is Ni36Si72, with its lowest 54 atoms held, in a cell of 1.15 nm² by 30 Å, with a dipole correction. Its k-mesh is 2×2 shifted for structures and 3×3 shifted for energies, which are extrapolated from a Gaussian smearing of 0.2 eV. Each energy had a search for lower electronic states. rev-vdW-DF2's also tested for a magnet, and the other methods have spin only where it found one. In a bond or a structure the slab's atoms are marked (s) and the layer's (l), and z is from the slab's highest atom under the layer alone. Atoms count as bonded within 1.22 times the sum of their covalent radii plus 0.1 Å, and hollows of different stacking aren't told apart. Wavenumbers are with the slab held still, so by the reduced mass the stretch of a bond to one of its atoms is too low, by up to about half where that atom is much the lighter. The layer is held still too, so the stretch of a heavy atom's bond to one of its light atoms can be several times too low. The layer's copies are spectators, and whatever the equation names is added to them. Every structure has that same count, which stay whole on the slab but are arranged anew, and its energy is taken against the layer alone, as its own search arranged it, which needn't be the lowest way. What is added can squeeze the spectators into the rest of a small cell, which can cost more than on a wide face at this coverage. Only a metal atom that is added, bare or in a complex, may bond to spectators, and not if one of its ligands is their like. Any other bond to one counts as another species, and so as another step. Whether such a layer would form, or last at a process's temperature, isn't tested here. Each reactant and product is at its lowest found, in a cell of its own with the whole layer. But Ni(CH2CHCH2)2* was sought by landing the free molecule, so a lower form may lie behind a barrier. A path may pass through such a form, and the values still count from the given one.", "the_layer_alone_in_rev-vdW-DF2": {"copies_by_their_bonds": {"I to 1 Si": 6}}, "search": "The learned potential PET-MAD began 32 scans, tried tops in 64 further arrangements of the spectators, and refined the lowest. DFT tried 2 of its lowest paths, and a lower one may exist. Moves between sites, of the spectators too, are taken to be faster than the step.", "known_errors": ["Against 15 barriers of small molecules on Ru, Rh, Ir and NiAl, derived from measurements (three are those of functionals that match molecular beams, one of them RPBE), the mean absolute error was 0.41 eV (46% of the mean size) in rev-vdW-DF2, 0.50 (55%) in r²SCAN+rVV10, 0.35 (39%) in optB88-vdW and 0.16 (18%) in RPBE. On average rev-vdW-DF2 put the 7 from the gas 0.56 eV (77%) too low, the 5 splittings on the surface 0.29 eV (31%) too low and the 3 recombinations 0.28 eV (22%) too high. In rev-vdW-DF2, 29 differences between them of over 0.2 eV (0.87 on average) were 58% off, and 86% had the right sign. So rev-vdW-DF2 missed our pass mark (0.2 eV and 25%, with differences under 50% off and 85% right in sign). RPBE met it. Trends between faces are barely tested. No measured case had a halogen, a precursor or a large ligand, or was on Mo or a silicide.", "In all 26 whole reactions that were checked against tabulated enthalpies (of metal halides, carbonyls and RuO₄), all four methods put the way from the gaseous precursor to the film too far uphill, by a mean 1.6 to 1.9 eV a molecule (47% to 57% of the mean size). Their spread doesn't show this error, and how it's shared among the steps is unknown.", "That check is of clean faces. Among spectators only two values were checked, water's binding among O on Ru and CO's barrier to burning among O on Rh (with 0.44 of a layer, against the measured 0.5), and the mean absolute error was 0.18 eV (20% of the mean size) in rev-vdW-DF2, 0.33 (37%) in r²SCAN+rVV10, 0.18 (21%) in optB88-vdW and 0.27 (30%) in RPBE. These are too few for a pass.", "A lower arrangement may exist. A fragment that is no step's reactant has seldom had such a start.", "Of 161 random states and tops on covered faces, a search twice as long from another seed found one lower by over 0.1 eV for 29 (18%), by 1.12 eV at most, and only a higher one for 25. It found one for 1 of the 2 that had none.", "In 14 random cases with no spin in the narrower cells, VASP's r²SCAN+rVV10 gave the saddles' heights over their two ends within 0.008 eV of this program's on average (1.0% of their mean size), and 0.04 eV at worst."], "outcome": "The top is a saddle that was converged on DFT's forces, with a negative curvature along its mode. DFT relaxations from its two sides gave the structures before and after it. Those could stop at 0.05 eV/Å, so either may be a shelf and no true minimum.", "top_above_the_reactants_eV": {"covered": {"rev-vdW-DF2": 0.31, "r²SCAN+rVV10": 0.4, "optB88-vdW": 0.27, "RPBE": 0.23, "range": "0.17 eV, 56% of their mean size (0.13 eV without RPBE)"}, "clean": {"rev-vdW-DF2": 0.17, "r²SCAN+rVV10": 0.15, "optB88-vdW": 0.15, "RPBE": 0.08}}, "top_above_the_free_molecule_eV": {"covered": {"rev-vdW-DF2": -1.58, "r²SCAN+rVV10": -1.8, "optB88-vdW": -1.66, "RPBE": 0.67, "range": "2.47 eV, 173% of their mean size (0.22 eV without RPBE)", "signs": "differ, but only by RPBE's"}, "clean": {"rev-vdW-DF2": -2.73, "r²SCAN+rVV10": -3.03, "optB88-vdW": -2.83, "RPBE": -1.44}}, "rise_of_the_top_from_the_clean_face_eV": {"rev-vdW-DF2": 1.15, "r²SCAN+rVV10": 1.23, "optB88-vdW": 1.17, "RPBE": 2.11, "range": "0.96 eV, 68% of their mean size (0.08 eV without RPBE)", "signs": "agree"}, "entrance": "PET-MAD pressed the molecule through the layer onto the slab and lifted it off in several ways, and DFT relaxed only the highest point of the lowest one or two, with the height of its centre held and springs that keep its bonds from stretching far, which can raise it. A point whose layer then moved by over 0.8 Å is passed over, so the easiest way in may be lower. It lay 3.5 Å from the slab, and at -0.44 eV against the free molecule in rev-vdW-DF2. So no clear barrier over the gas was seen, but the potential may hide one further in. The layer moved by up to 0.6 Å in that relaxation, so a point further in may lie higher.", "rates": {"about": "By transition-state theory, at kT/h over the highest in free energy of the top and the two sides, with no tunnelling, diffusion or count of equivalent paths. Where two fragments meet, a constant is per site, and is to be multiplied by both coverages. The adsorbate's atoms vibrate harmonically on a rigid slab, with imaginary modes and those under 50 cm⁻¹ raised to that, which understates the entropy of what is loosely bound. They leave out the layer's own vibrations and the entropy of its arrangements. The products apart have no energy here, so no rise to them is counted.", "°C": [200, 300, 400], "forward": {"rev-vdW-DF2_zero_point_change_to_the_top_eV": -0.04, "rev-vdW-DF2_prefactor_over_the_top_at_300_°C_per_s": "1.2e+13", "log10_rate_constant_per_s": {"rev-vdW-DF2": [10.2, 10.8, 11.2], "r²SCAN+rVV10": [9.2, 10.0, 10.5], "optB88-vdW": [10.6, 11.0, 11.4], "RPBE": [11.0, 11.4, 11.7], "range": [1.8, 1.4, 1.2], "range_without_RPBE": [1.4, 1.0, 0.9]}}, "from_the_gas": {"about": "Of an ideal gas that is trapped at every collision, and then either leaves or takes this step, on 15 sites a nm². It assumes a free way to where the path begins, which may be a ready hole in the layer, so the real chance may be orders of magnitude lower.", "collisions_per_site_and_s_at_10_Pa": [6800.0, 6200.0, 5700.0], "log10_chance_per_collision_if_the_way_in_is_free": {"rev-vdW-DF2": [0.0, 0.0, 0.0], "r²SCAN+rVV10": [0.0, 0.0, 0.0], "optB88-vdW": [0.0, 0.0, 0.0], "RPBE": [-14.0, -12.5, -11.5], "range": [14.0, 12.5, 11.5], "range_without_RPBE": [0.0, 0.0, 0.0]}}}, "in_rev-vdW-DF2": {"apart": {"Ni(CH2CHCH2)2*": "Ni to 1 Si; C to 1 Si (×2); Ni to a spectator's I"}, "along_the_path": {"before": {"eV_against_the_top_on_the_structures_mesh": -0.23, "parting_Ni1–C13_Å": 2.15, "bonded": "Ni to 1 Ni and 1 Si; C to 1 Si (×2); Ni to a spectator's I"}, "top": {"eV_against_the_top_on_the_structures_mesh": 0.0, "parting_Ni1–C13_Å": 2.75, "bonded": "Ni to 1 Ni and 2 Si; C to 1 Si (×2); Ni to a spectator's I"}, "after": {"eV_against_the_top_on_the_structures_mesh": -0.12, "parting_Ni1–C13_Å": 3.48, "bonded": "Ni to 1 Ni and 2 Si; C to 1 Si (×2); Ni to a spectator's I"}}, "at_the_top": {"bonds_to_the_slab_Å": {"Ni1–Si(s)": [2.33, 2.46], "Ni1–Ni(s)": [2.5], "C7–Si(s)": [1.93], "C10–Si(s)": [1.91]}, "own_bonds_Å": {"Ni1–C2": 2.08, "Ni1–C5": 2.1, "C2–C5": 1.39, "C5–C7": 1.5, "C10–C13": 1.49, "C13–C15": 1.34}, "bader_charge_e": -1.08, "bader_charges_e": {"Ni1": 0.16, "C2": -0.14, "C5": -0.07, "C7": -0.64, "C10": -0.66, "C13": -0.05, "C15": -0.06}, "work_function_eV": {"the_layer_alone": 5.11, "with_it": 4.66}, "wavenumbers_cm-1": "57i 96 125 139 141 157 175 194 203 221 296 333 351 380 427 514 543 628 668 705 740 878 895 899 925 947 967 1036 1046 1091 1121 1171 1175 1238 1278 1345 1354 1361 1402 1486 1594 2876 2881 2971 2973 3039 3043 3048 3057 3122 3131", "to_the_nearest_spectators_Å": ["Ni1–I(l) 2.59", "H4–I(l) 2.69", "H12–I(l) 2.75"], "structure_Å": "Ni1 0.00 0.00 1.46; C2 1.62 0.89 2.43; H3 1.23 1.57 3.19; H4 2.31 1.35 1.73; C5 1.66 -0.48 2.65; H6 1.24 -0.86 3.59; C7 2.55 -1.44 1.93; H8 3.61 -1.23 2.17; H9 2.35 -2.47 2.26; C10 -3.07 1.83 1.87; H11 -3.71 1.02 2.26; H12 -3.59 2.78 2.11; C13 -1.74 1.83 2.54; H14 -0.98 2.50 2.13; C15 -1.50 1.21 3.70; H16 -2.26 0.59 4.18; H17 -0.55 1.32 4.24; Ni(s) 0.60 -0.46 -0.92; Si(s) -1.32 -1.47 0.01; Si(s) 0.56 1.71 -0.02; Si(s) 2.52 -1.51 0.00; Si(s) -3.16 1.78 -0.04; I(l) -1.34 -1.92 2.57; I(l) 4.87 1.74 2.47; I(l) -5.05 5.08 2.48"}}, "notes": ["In RPBE the reactant lies above the free molecule at this structure, so barriers and rates from that state mean little there."], "run_times": ["a search for a fragment's layers with the learned potential PET-MAD (119 atoms): 1,634 s on 16 vCPUs (AMD EPYC).", "anneals by molecular dynamics, and relaxations with a learned potential, and not DFT (114 atoms): 97 s on one shared H100.", "relaxations with a learned potential, and not DFT (114 atoms): 1 s on one shared H100.", "rev-vdW-DF2 relaxation of a slab in our DFT code, 4 runs (114 atoms): 87 to 103 s each on 16 vCPUs (AMD EPYC).", "rev-vdW-DF2 single point on a slab in our DFT code, with a search for lower electronic states, 4 runs (114 to 131 atoms): 47 to 1,613 s each on 16 vCPUs (AMD EPYC, Intel Xeon).", "a search for a fragment's poses with the learned potential PET-MAD (125 atoms): 778 s on 16 vCPUs (AMD EPYC).", "a search for a step's saddles with the learned potential PET-MAD, 2 runs (125 to 131 atoms): 1,961 to 2,121 s each on 16 vCPUs (AMD EPYC).", "a search for a fragment's poses among spectators with the learned potential PET-MAD (131 atoms): 2,453 s on 16 vCPUs (Intel Xeon).", "rev-vdW-DF2 search for a saddle and its ends in our DFT code, with the learned potential PET-MAD choosing the steps (131 atoms): 2,809 s on 16 vCPUs (AMD EPYC).", "r²SCAN+rVV10 single point on a slab in our DFT code, with a search for lower electronic states, 2 runs (114 to 131 atoms): 200 to 243 s each on 16 vCPUs (AMD EPYC).", "optB88-vdW single point on a slab in our DFT code, with a search for lower electronic states, 2 runs (114 to 131 atoms): 95 to 106 s each on 16 vCPUs (AMD EPYC, Intel Xeon).", "RPBE single point on a slab in our DFT code, with a search for lower electronic states, 2 runs (114 to 131 atoms): 74 to 95 s each on 16 vCPUs (AMD EPYC, Intel Xeon).", "rev-vdW-DF2 force constants of an adsorbate by finite differences in our DFT code, 3 runs (131 atoms): 892 to 2,365 s each on 16 vCPUs (Intel Xeon)."]}